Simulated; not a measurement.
{"formula": "Cu2B2SeS3", "space_group": "C2", "property": "surface energy and band edges", "of": {"face": "(1 1 -1)", "terminations": ["S, with CuB at 0.16 Å beneath it as cut", "S, with B at 0.15 Å beneath it as cut"]}, "method": {"name": "r²SCAN on a slab, with HSE06 for the band edges that are marked so", "program": "dft", "known_error": "In our tests on ten faces, ionisation energies were on average 0.4 eV off in HSE06 and 0.8 in r²SCAN, and up to 1.1 and 1.7 too low (MgO), and seven faces' affinities 0.3 and 0.4 eV off on average, and up to 0.9 and 1.2; the surface energy is untested."}, "notes": ["The band edges are the crystal's own, and leave out the face's states in the gap, which either side may hold.", "The cut breaks 6.1 B–S (1.95 Å), 3.0 Cu–S (2.28 Å) and 3.0 Cu–Se (2.38 Å) bonds per nm², for the two new faces together.", "The slab's two sides differ, so its energy and stress are their means, and any pair of numbers is in the order of the terminations.", "The slab is bare and stoichiometric. A learned potential (PET-OMat) chose its cut and starting positions, from which r²SCAN relaxed it, with its middle held. A reconstruction may have been missed.", "The remaining notes are on the crystal's structure and ground state.", "r²SCAN puts Cu's and Ag's filled d levels too high, so such a compound's gap is typically 0.6 to 1.1 eV too narrow, and can close."], "values": {"mean_surface_energy_J_per_m2": 0.31, "ionisation_energy_eV": [5.16, 5.18], "electron_affinity_eV": [3.35, 3.38], "ionisation_energy_hse06_eV": [5.71, 5.75], "electron_affinity_hse06_eV": [3.14, 3.18], "empty_surface_states_below_conduction_bottom_eV": 0.43, "mean_tensile_surface_stress_averaged_over_directions_N_per_m": 1.4, "outer_atoms_move_out_from_slab_middle_A": [{"S": 0.31}, {"S": 0.29}]}, "structure": {"cell": {"a": 10.436, "b": 5.014, "c": 5.116, "beta": 118.37}, "sites": [["Cu", "4c", 0.1335, 0, 0.8728], ["B", "4c", 0.1283, 0.5226, 0.3879], ["Se", "2a", 0, 0.3104, 0], ["S", "2b", 0, 0.7168, 0.5], ["S", "4c", 0.2499, 0.7674, 0.3059]], "relaxed_in": "r²SCAN", "starting_structure": "a calculated one from the Open Quantum Materials Database", "slab": {"atoms": 40, "thickness_A": 17.9, "surface_cell": {"a": 5.79, "b": 5.86, "gamma": 104.1}}}, "ground_state": {"method": "r²SCAN", "program": "dft", "energy_above_hull_meV_per_atom": 21, "magnetic_order": "none"}, "notes_on_the_results": {"notes": ["Another cut of this face gives 0.35 J/m², as the mean of its two sides."]}, "run_times": {"this_property": ["The learned potential PET-OMat, first guess at the structure, which DFT may not use (8 atoms): 12 s on 4 vCPUs (Intel Xeon).", "The learned potential PET-OMat, screening and relaxations of candidate slabs, 3 runs (at most 128 atoms): from 52 s (1 face) to 6.2 min (15 faces) on 16 vCPUs (AMD EPYC), summing to 8.6 min.", "r²SCAN single point, 10 runs (cell with vacuum): from 9 s (24 atoms, 16 k-points) to 61 s (80 atoms, 18 k-points) on 16 vCPUs (AMD EPYC), summing to 5.0 min.", "r²SCAN single point, 8 runs: from 8 s (8 atoms, 112 k-points) to 38 s (24 atoms, 16 k-points, cell with vacuum) on 4 vCPUs, summing to 3.2 min.", "r²SCAN relaxation in a fixed cell, 2 runs (24 atoms, 9 k-points, cell with vacuum, 6 steps): 27 to 31 s each on 4 vCPUs (AMD EPYC 9R45).", "r²SCAN relaxation in a fixed cell, 6 runs (cell with vacuum): from 18 s (24 atoms, 12 k-points, 5 steps) to 89 s (80 atoms, 10 k-points, 5 steps) on 16 vCPUs (AMD EPYC), summing to 4.1 min.", "r²SCAN single point with band energies, 4 runs (cell with vacuum): from 67 s (40 atoms, 16 k-points, bands at 38 k-points) to 3.6 min (80 atoms, 18 k-points, bands at 18 k-points) on 16 vCPUs (AMD EPYC), summing to 8.2 min.", "r²SCAN single point with band energies, 2 runs (8 atoms, bands at 1 k-point): 7 s (60 k-points) and 8 s (75 k-points) on 4 vCPUs (AMD EPYC).", "HSE06 single point with band energies (8 atoms, 75 k-points, bands at 3 k-points): 19 s on 16 vCPUs (AMD EPYC).", "HSE06 single point, 4 runs (cell with vacuum): from 2.9 min (24 atoms, 9 k-points) to 49 min (56 atoms, 8 k-points) on 16 vCPUs (AMD EPYC), summing to 61 min.", "Together these used 23 vCPU-hours.", "These runs were for 4 cuts of its faces together."]}}